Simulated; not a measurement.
{"formula": "Na2LaNpS4", "space_group": "P2/m", "property": "altermagnetism and spin splitting", "method": {"name": "r²SCAN", "program": "dft", "known_error": "Its classing of a given order agreed with a second analysis for all 137 antiferromagnets in our tests, so it is as sure as the calculated order and structure."}, "notes": ["In the calculated order, spins are parallel out to 7.03 Å, and opposed in all of the Np–Np pairs at 7.22 Å and in 1/3 at 8.17 Å. The real crystal's pattern can be another.", "The values leave out spin–orbit coupling.", "These values belong to the calculated collinear order, which may well not be the real one, and another order would have others.", "The remaining notes are on the crystal's structure and ground state.", "A partly filled 5f shell has several states in r²SCAN, and a calculation can end in one that is up to 0.1 eV per atom above the lowest, with another gap and another ranking of the magnetic orders.", "The moments on neptunium are the spins alone, without the orbital moment, which opposes the spin and is usually as large or larger. The real moments on neptunium, and their order, may be quite different, or they may vanish.", "r²SCAN puts the filled 5f levels of neptunium too high and the empty ones too low, so the real gap may be much wider than r²SCAN's.", "r²SCAN can choose the wrong magnetic order, or give one to a crystal that really has none."], "structure": {"cell": {"a": 7.034, "b": 4.165, "c": 7.218, "beta": 109.99}, "sites": [["Na", "1a", 0, 0, 0], ["Na", "1f", 0, 0.5, 0.5], ["La", "1e", 0.5, 0.5, 0], ["Np", "1g", 0.5, 0, 0.5], ["S", "2m", 0.2641, 0, 0.7489], ["S", "2n", 0.2671, 0.5, 0.2611]], "relaxed_in": "r²SCAN", "starting_structure": "a calculated one from the Alexandria database"}, "values": {"is_altermagnet": false, "largest_spin_moment_within_a_sphere_μB": 3.64}, "ground_state": {"method": "r²SCAN", "program": "dft", "energy_above_hull_meV_per_atom": null, "magnetic_order": "antiferromagnetic"}, "notes_on_the_results": {"notes": ["It isn't an altermagnet, since a translation takes one spin's atoms to the other's, which makes the two spins' bands the same at every k-point. None of the orders that were searched is one.", "The remaining notes are on the crystal's structure and ground state.", "The gap can differ in other magnetic orders that lie close in energy.", "The f electrons can settle in several states here, and a plain start needn't reach the lowest. So after a first relaxation and search of the magnetic orders, the DFT code searched for it, on coarse settings and with no symmetry imposed. The r²SCAN structure and order were then found again, starting from that search's orbitals. A lower state may still exist, as in a larger cell. Each search of the orbitals was also tried with a negligible U, of 10⁻⁶ eV, which can change where it ends. The crystal isn't compared with competing phases, since their orbitals weren't searched in that way. The ground state wasn't run with spin–orbit coupling."]}}